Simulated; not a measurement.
{"formula": "DySCl", "space_group": "P2_1/c", "property": "relaxed structure and formation energy", "method": {"name": "r²SCAN", "program": "our DFT code", "known_error": "On compounds of trivalent lanthanides with 4f in the core in our tests, it missed measured volumes by 1.5% and five formation enthalpies by 0.1 eV per atom on average. Its competing phases and elements may have used any of our builds. Put on one zero, their energies agreed within 0.13 meV per atom in nine of ten, but about one magnetic run in fifty ended in another state."}, "notes": ["A learned potential took the relaxation's first steps, and DFT finished it. No distortion of lower symmetry was looked for, except any that an order of spins or orbitals brings, so the crystal may be unstable against one.", "The hull is built from a list of measured and predicted phases of these elements, in the same method. Most of those were relaxed by a learned potential and then loosely by DFT, which in a few left the potential's cell as it was.", "Dy is calculated as trivalent, with its 4f electrons held in the core, so their moment and levels are left out. Its PAW file is pslibrary's, regenerated with an added f projector that was set by agreement with VASP.", "Holding 4f in the core leaves false steps in formation energy from one lanthanide to the next. The energy above the hull mostly cancels these steps. A frozen 4f shell overstates the lanthanides' contraction. In our r²SCAN tests against measured cells, insulators' volumes were typically 2% too large with Pr or Nd and 1 to 2% too small with Dy to Tm, against 0.5% too large with Y, La or Lu.", "The gap in r²SCAN is usually too narrow, but the 4f levels that are left out, above all Pr's and Tb's, can really lie inside a wide gap, and make the real one narrower still."], "structure": {"cell": {"a": 6.625, "b": 6.656, "c": 6.798, "beta": 100.98}, "sites": [["Dy", "4e", 0.1887, 0.0445, 0.2937], ["S", "4e", 0.0637, 0.7426, 0.5121], ["Cl", "4e", 0.4376, 0.167, 0.6607]], "relaxed_in": "r²SCAN", "before_relaxation": {"source": "a calculated one from the Materials Project", "space_group": "P2_1/c", "cell": {"a": 6.614, "b": 6.661, "c": 6.787, "beta": 100.76}, "sites": [["Dy", "4e", 0.1884, 0.0443, 0.2937], ["S", "4e", 0.0639, 0.742, 0.5117], ["Cl", "4e", 0.4358, 0.1621, 0.6648]]}}, "values": {"formation_energy_eV_per_atom": -2.527, "energy_above_hull_meV_per_atom": 0, "band_gap_eV": 3.14, "gap_is_direct": false, "least_direct_gap_eV": 3.24, "density_g_per_cm3": 5.19, "volume_Å3_per_atom": 24.52, "magnetic_order_without_4f_moments": "none", "dimensions_of_bonding": 3, "is_polar": false, "nearest_neighbours_Å": {"Dy–S": 2.72, "Dy–Cl": 2.79}, "neighbours": {"Dy": "4 S (3 at 2.72 and 1 at 2.74 Å) and 3 Cl (1 at 2.79, 1 at 2.81 and 1 at 2.84 Å)", "S": "4 Dy (3 at 2.72 and 1 at 2.74 Å)", "Cl": "3 Dy (1 at 2.79, 1 at 2.81 and 1 at 2.84 Å)"}, "lowest_mixture_of_other_formulas": [{"formula": "Dy3S2Cl5", "space_group": "Pnma", "share_of_atoms": 0.667, "formation_energy_eV_per_atom": -2.562, "structure_is_from": "the Materials Project"}, {"formula": "Dy2S3", "space_group": "Ia-3", "share_of_atoms": 0.333, "formation_energy_eV_per_atom": -2.412, "structure_is_by_analogy": true}], "energy_above_that_mixture_meV_per_atom": -15}, "notes_on_the_results": {"notes": ["Through its 4 S and 3 Cl, Dy shares edges with 7 Dy, and corners with 4 Dy.", "The formation energy is relative to hcp Dy (taken without spin, though weak 5d moments would lower that metal by about 20 meV per atom in r²SCAN with 4f frozen), orthorhombic S₈ and Cl₂ molecules.", "Only estimates put some other structures of this formula higher, so one may still be lower. They rest on stored DFT results in our DFT code's r²SCAN+rVV10 and VASP's r²SCAN, shifted by a fit to the scale of our DFT code's r²SCAN. Only the shift depends on structures that a learned potential relaxed. The nearest are in space groups Pmmn and Pbca, and are estimated to lie about 5 and 20 meV per atom higher.", "The relaxed crystal is itself among the listed phases, one from the Materials Project, and the Materials Project or the COD lists a sample in its space group.", "No moments survive from a start with parallel spins.", "The band gap is indirect, from a point near k = (0, 0.42, 0) to the zone-boundary point k = (0.5, 0, 0). The least direct gap lies at the zone-boundary point k = (0.5, 0, 0). Here k is in the reciprocal axes of the conventional cell."]}, "run_times": {"relaxation_and_ground_state": ["Our DFT code, r²SCAN single point, 2 runs (12 atoms): 12 s (36 k-points, spin-polarised) and 17 s (126 k-points) on 4 vCPUs (AMD EPYC).", "Our DFT code, r²SCAN relaxation (12 atoms, 36 k-points, 7 steps): 17 s on 4 vCPUs (AMD EPYC).", "Our DFT code, r²SCAN single point with band energies (12 atoms, 36 k-points, bands at 90 k-points): 12 s on 16 vCPUs (Intel Xeon).", "Our DFT code, r²SCAN single point with band energies, 3 runs (12 atoms, 36 k-points): from 9 s (bands at 15 k-points) to 15 s (bands at 47 k-points) on 4 vCPUs (AMD EPYC), summing to 35 s.", "Together these used 8.6 vCPU-minutes."]}}